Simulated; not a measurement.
{"formula": "Rb2CeSnSe4", "space_group": "P2/m", "property": "Mössbauer parameters", "of": {"nucleus": "119Sn"}, "method": {"name": "r²SCAN+rVV10", "program": "dft", "known_error": "In our tests its isomer shifts missed 27 measured ones by 0.12 mm/s on average, and its splittings were typically a quarter off, and too large for tin(II)."}, "notes": ["The parameters are for atoms at rest. Velocities are for the γ ray of 23.87 keV. The splitting has the sign of eQVzz, for the excited level's tabulated quadrupole moment Q of −132 mb (Stone, IAEA, INDC(NDS)-0833, 2021).", "The isomer shift is against CaSnO₃ or SnO₂, from the density at the nucleus by a straight line that is fitted to the measured shifts of 27 sites. How well it ranks similar crystals hasn't been tested.", "Spin–orbit coupling is left out, which can move the gradients at and beside Ce and Sn. In our tests it moved some heavy elements' by next to nothing, and Bi's in Bi₂Se₃ by over half.", "The remaining notes are on the crystal's structure and ground state.", "r²SCAN leaves the 4f electron of trivalent Ce at the Fermi level, which can make an insulator a metal. A partly filled 4f shell has several states in r²SCAN, and a calculation can end in one that is up to 0.1 eV per atom above the lowest.", "The ground state's two gaps alone don't show whether spin–orbit coupling has inverted the bands.", "With spin–orbit coupling a gap in r²SCAN+rVV10 is usually too narrow, unless the bands are inverted, so it needn't be nearer the real one than the gap without."], "caution": "The crystal's structure or ground state is in some doubt; see the notes after the results.", "structure": {"cell": {"a": 7.545, "b": 4.313, "c": 8.142, "beta": 107.25}, "sites": [["Rb", "1a", 0, 0, 0], ["Rb", "1e", 0.5, 0.5, 0], ["Ce", "1f", 0, 0.5, 0.5], ["Sn", "1g", 0.5, 0, 0.5], ["Se", "2m", 0.2245, 0, 0.6969], ["Se", "2n", 0.253, 0.5, 0.3023]], "relaxed_in": "r²SCAN+rVV10", "starting_structure": "a calculated one from the Alexandria database"}, "values": {"sites": {"Sn": {"isomer_shift_mm_per_s": 3.68, "quadrupole_splitting_mm_per_s": -0.15, "Vzz_1e21_V_per_m2": 1.77, "asymmetry": 0.17, "Vzz_axis": "at 16° to its shortest bond (to Se)"}}}, "ground_state": {"method": "r²SCAN+rVV10", "program": "dft", "energy_above_hull_meV_per_atom": 54, "magnetic_order": "none"}, "notes_on_the_results": {"notes": ["By Löwdin's projections, Sn's valence shell holds 1.86 s and 1.70 p electrons, of which the p orbital along the axis of Vzz holds 0.55 electrons, and the two across it 0.58 each on average. These counts move charge from anions to cations, so they compare only between sites with like neighbours, and to about 0.03 electron. In our tests an imbalance of under 0.2 electron followed the gradient poorly. In a few test crystals an s electron was worth about +3.6 mm/s of shift, and a p electron −0.4.", "The remaining notes are on the crystal's structure and ground state.", "In r²SCAN+rVV10, a gap as narrow as this crystal's is often half the real one, or less.", "Its Ce comes out tetravalent, with no moment, which is doubtful in a compound without N, O, F or Cl: in our tests Ce was trivalent in all 30 such compounds that had a gap and a measured structure, though most of their formulas ask for that. So the real crystal, if it exists, may have moments on Ce, and then a narrower gap or none, whatever the method's usual error."]}, "run_times": {"this_property": ["r²SCAN+rVV10 single point with electric field gradients (8 atoms, 144 k-points): 31 s on 4 vCPUs (Intel Xeon).", "r²SCAN+rVV10 single point (8 atoms, 144 k-points): 26 s on 4 vCPUs (AMD EPYC).", "Together these used 3.8 vCPU-minutes."]}}